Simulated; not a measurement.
{"formula": "Sb2Te3", "space_group": "R-3m", "property": "a dopant's or impurity's charge states, levels and formation energy", "of": {"defect": "Se on Te's site", "site": ["Te", "3a", 0, 0, 0]}, "series": ["Guests on Te's site in Sb2Te3 (R-3m)", "Se on Te's site in different crystals"], "results": {"r²SCAN+rVV10": {"method": {"name": "r²SCAN+rVV10 supercell at one k-point, searched from several starting structures in PBEsol, corrected for its size, and set against HSE06's band edges, with the energies of the states that are stable or nearly so from a larger supercell of 95 atoms at four k-points", "program": "VASP 6.6.1 for the supercells and the alignment of the band edges, and our DFT code for the host's permittivities, gap in HSE06 and competing phases, with our own scripts for the search, the relaxations and the size correction", "known_error": "As it's run here, against 16 measured levels of s and p elements on a site (12 in Si or Ge), this method was 0.09 eV off on average, or 7% of the gap (34% at worst), where guessing mid-gap is 31% off. That passed our mark. It gave no value for 2 more. For impurities of all sorts it missed our pass mark in Ge, since it lacked over a fifth of the levels and it often mistook the change from one guest to another: 29 levels were 24% of the gap off on average, and mostly too high. The tests of the method as it's run here weren't blind: the calculation, and our rules for which values count, were refined after results on those cases had been seen, though nothing was fitted to them. Formation energies were checked only for 8 interstitial 3d metals in Si, and were 0.43 eV (16%) from measured ones on average, and mostly too low.", "formation_energies": "They are VASP's, all raised by 0.01 eV, which is our DFT code's difference from it on single points at a charge of 0, each with its own elements. That is because VASP's PAW files here are lighter."}, "values": {"host_band_gap_in_HSE06_eV": 0.43, "stable_charges": [0], "transition_levels": [], "formation_energy_with_fermi_level_at_valence_band_top_eV": {"0": 0.12}, "formation_energy_with_fermi_level_in_mid_gap_eV": 0.12, "growth_for_these_energies": {"favours_the_defect": "most", "chemical_potentials_from_elements_at_0_K_eV": {"Se": -0.54, "Te": -0.22}, "in_equilibrium_with": ["solid Sb₂Te₂Se from the Materials Project"]}}, "bader_charges": {"method": "Bader's partition of r²SCAN+rVV10's density in our DFT code, on VASP's structures and spins, in units of e. They are usually much smaller than formal charges.", "by_the_cell's_charge": {"0": {"guest": -0.74, "atom_that_it_replaces": -0.5, "nearest_neighbours": [{"element": "Sb", "count": 6, "mean_charge": 0.64, "in_the_perfect_crystal": 0.59}]}}}, "second_code": {"method": "Our DFT code repeated the stable states in r²SCAN+rVV10 as single points on VASP's structures and spins, with its own PAW files and its own energies of the elements. It then searched each for a lower electronic state, with the spin free and the atoms held. The structures, the band edges, any change in a larger supercell and any hydrogen-like estimate are taken from the first calculation, so those aren't checked.", "formation_energy_from_the_elements_in_mid_gap": {"VASP_eV": -0.21, "dft_eV": -0.21, "difference_as_percent": 3.3}, "search_by_charge": {"0": "It found no state more than 0.05 eV lower."}}}, "HSE06": {"method": {"name": "HSE06 supercell at one k-point, with the atoms relaxed from where r²SCAN+rVV10 left them after a search in PBEsol, and corrected for its size, with r²SCAN+rVV10's changes of energy in a larger supercell of 95 atoms at four k-points", "program": "Our DFT code, after the semilocal runs in VASP 6.6.1, with our own scripts for the search, the relaxations and the size correction", "known_error": "As it's run here, against 18 measured levels of s and p elements on a site (13 in Si or Ge), this method was 0.08 eV off on average, or 9% of the gap (36% at worst), and mostly too high, where guessing mid-gap is 32% off. That passed our mark. For impurities of all sorts it missed our pass mark in Ge, since it lacked over a fifth of the levels and it often mistook the change from one guest to another: 30 levels were 24% of the gap off on average, and mostly too high. The tests of the method as it's run here weren't blind: the calculation, and our rules for which values count, were refined after results on those cases had been seen, though nothing was fitted to them."}, "values": {"host_band_gap_eV": 0.47, "stable_charges": [0], "transition_levels": []}}, "DD-RSH-CAM": {"method": {"name": "DD-RSH-CAM supercell at one k-point, with the atoms relaxed from where r²SCAN+rVV10 left them after a search in PBEsol, and corrected for its size, with r²SCAN+rVV10's changes of energy in a larger supercell of 95 atoms at four k-points", "program": "Our DFT code, after the semilocal runs in VASP 6.6.1, with our own scripts for the search, the relaxations and the size correction", "known_error": "As it's run here, against 16 measured levels of s and p elements on a site (13 in Si or Ge), this method was 0.10 eV off on average, or 10% of the gap (42% at worst), and mostly too high, where guessing mid-gap is 31% off. That passed our mark. It gave no value for 2 more. For impurities of all sorts it missed our pass mark in Ge, since it lacked over a fifth of the levels and it often mistook the change from one guest to another: 30 levels were 23% of the gap off on average, and mostly too high. The tests of the method as it's run here weren't blind: the calculation, and our rules for which values count, were refined after results on those cases had been seen, though nothing was fitted to them."}, "values": {"host_band_gap_eV": 0.28, "stable_charges": [0], "transition_levels": []}}}, "agreement": "The functionals r²SCAN+rVV10, HSE06 and DD-RSH-CAM agree that this defect stays neutral, with no donor or acceptor level. These results aren't independent: the hybrids start from r²SCAN+rVV10's structures and spins, or from each other's, and try no other charge, and r²SCAN+rVV10 takes HSE06's band edges.", "formation_energy_from_the_elements_in_mid_gap": {"about": "The guest comes from its element at 0 K, and any atom that it replaces returns to its own, so no compound limits their chemical potentials. The Fermi level is in the middle of HSE06's gap, and each method has its own lowest charge there. The elements have r²SCAN's structures and magnetic orders in each method, but for weak moments and moves worth under 0.05 eV, and any change that r²SCAN found in a larger supercell is added in each. Unless it's noted otherwise, the r²SCAN and rev-vdW-DF2 values are VASP's, shifted by our DFT code's difference from it on single points in r²SCAN. The HSE06 value comes from the same code and supercells as its levels, with no dispersion forces. The rev-vdW-DF2 value comes from single points in VASP on r²SCAN's structures and spins, at each charge within 0.5 eV of the lowest in r²SCAN. HSE06's and rev-vdW-DF2's formation energies haven't been checked against measurements.", "r²SCAN+rVV10": {"program": "VASP, shifted towards our DFT code", "charge": 0, "energy_eV": -0.21}, "HSE06": {"program": "our DFT code", "charge": 0, "energy_eV": -0.17, "by_charge_with_fermi_level_at_valence_band_top_eV": {"0": -0.17}}, "rev-vdW-DF2": {"program": "VASP, shifted towards our DFT code", "charge": 0, "energy_eV": -0.21}, "agreement": {"on_the_sign": "they agree", "spread_eV": 0.04, "spread_as_percent_of_the_mean_size": 20}}, "explaining_quantities": {"about": "These are for the first supercell, and the charges that came out stable, except those whose energy is only an estimate. Each functional relaxes from the last one's structure, and stops once it's predicted to gain under 8 meV more (16 in r²SCAN, after its first step), so distances may be a few hundredths of an Å off its own minimum, or still the last one's. One k-point can split bonds that should be equal, by as much as 6% for a soft centre in a narrow gap, and so a splitting of that size doesn't show a real distortion. A guest's move off its site may be false too. Orbitals are Kohn–Sham ones at the supercell's one k-point, which misses the band edges, and count from that functional's own valence-band top with no correction for the cell's charge, so they aren't transition levels. The nearest atoms needn't all be bonded.", "host_band_edges_on_r²SCAN+rVV10's_structure_with_the_mean_potentials_aligned": {"r²SCAN+rVV10": {"valence_band_top_eV": 0.0, "conduction_band_bottom_eV": 0.26}, "HSE06": {"valence_band_top_eV": -0.16, "conduction_band_bottom_eV": 0.27}}, "host_static_permittivity_in_r²SCAN_principal_values": [32.1, 232.4, 232.4], "r²SCAN+rVV10": {"moments_and_shares": "within VASP's atomic spheres", "nearest_atoms_of_the_replaced_atom_Å": {"Sb": [3.16, 3.16, 3.17, 3.17, 3.17, 3.17]}, "by_charge": {"0": {"no_atom_moved_in_this_functional": true, "nearest_atoms_Å": {"Sb": [3.06, 3.06, 3.07, 3.08, 3.09, 3.1]}, "guest_off_its_site_Å": 0.02, "largest_move_of_a_host_atom_Å": 0.11, "the_cell's_moment_μB": 0, "highest_filled_orbital": {"eV": -0.33, "percent_on_the_guest": 2}, "lowest_empty_orbital": {"eV": 0.33, "percent_on_the_guest": 1}}}}, "HSE06": {"moments_and_shares": "Hirshfeld's and Voronoi's, in our DFT code", "nearest_atoms_of_the_replaced_atom_Å": {"Sb": [3.15, 3.15, 3.16, 3.16, 3.16, 3.16]}, "by_charge": {"0": {"no_atom_moved_in_this_functional": true, "nearest_atoms_Å": {"Sb": [3.05, 3.05, 3.07, 3.08, 3.08, 3.1]}, "guest_off_its_site_Å": 0.02, "largest_move_of_a_host_atom_Å": 0.11, "the_cell's_moment_μB": 0, "highest_filled_orbital": {"eV": -0.32, "percent_on_the_guest": 1}, "lowest_empty_orbital": {"eV": 0.59, "percent_on_the_guest": 1}}}}, "DD-RSH-CAM": {"moments_and_shares": "Hirshfeld's and Voronoi's, in our DFT code", "nearest_atoms_of_the_replaced_atom_Å": {"Sb": [3.16, 3.16, 3.17, 3.17, 3.17, 3.17]}, "by_charge": {"0": {"nearest_atoms_Å": {"Sb": [3.06, 3.07, 3.08, 3.09, 3.1, 3.11]}, "guest_off_its_site_Å": 0.02, "largest_move_of_a_host_atom_Å": 0.1, "the_cell's_moment_μB": 0, "highest_filled_orbital": {"eV": -0.32, "percent_on_the_guest": 2}, "lowest_empty_orbital": {"eV": 0.42, "percent_on_the_guest": 1}}}}}, "structure": {"host": {"relaxed_in": "r²SCAN+rVV10", "relaxed_by": "our DFT code", "cell": {"a": 4.286, "c": 30.922}, "sites": [["Sb", "6c", 0, 0, 0.3973], ["Te", "3a", 0, 0, 0], ["Te", "6c", 0, 0, 0.2145]], "starting_structure": "a measured one from the Crystallography Open Database"}, "defect_in_r²SCAN+rVV10": {"supercell_vectors_Å": [[10.716, -3.712, 0.0], [-4.286, 2.475, -10.307], [0.0, 14.849, 0.0]], "the_16_nearest_atoms_from_the_guest_by_charge_Å": {"0": [["Sb", 0.0, -2.4, -1.89], ["Sb", 2.09, 1.21, -1.88], ["Sb", -2.09, 1.21, -1.89], ["Sb", 2.09, -1.21, 1.92], ["Sb", -0.01, 2.42, 1.92], ["Sb", -2.11, -1.22, 1.93], ["Te", -2.14, -3.71, 0.02], ["Te", 2.14, -3.71, 0.01], ["Te", 4.29, 0.01, 0.01], ["Te", 2.14, 3.72, 0.01], ["Te", -4.29, 0.0, 0.02], ["Te", -2.15, 3.72, 0.01], ["Te", 0.02, 2.45, -3.63], ["Te", -2.12, -1.25, -3.64], ["Te", 2.16, -1.24, -3.64], ["Te", -0.02, -2.45, 3.67]]}}}, "notes": {"on all the methods": ["Charges from +2 to −2 were calculated, in a supercell of 50 atoms whose images lie 11.3 Å apart. There, at one mean-value k-point, away from Γ, VASP relaxed 43 defect structures with PBEsol, and then, with r²SCAN+rVV10, the best at each charge that the defect held. A relaxation stops, often at its first step in the second functional, once it is predicted to gain under 4 meV more in the first or 8 meV in the second (16 after its first step), and that gain is counted. One that runs out of steps may have up to 50 meV left. The size correction (after Kumagai and Oba) uses a static permittivity of 32 to over 200 by axis. Across a direct gap of only 0.29 eV that permittivity may be too large, and so the correction too small. It may also be unconverged. Of the structures in PBEsol, 4 began from random distortions on the reported site, at a charge of 0. Where PBEsol left other forms near the best there, the lowest few were relaxed in r²SCAN+rVV10 too. That stage found no clearly lower state that is counted. Each of two sites of Te had its own search through the charges. The numbers here are for the site Te1, on which the defect costs least in r²SCAN+rVV10, to within 0.1 eV, in mid-gap.", "The levels on the other site are only for information, and are from r²SCAN+rVV10's energies in the first supercell, counted from HSE06's valence-band top. On Te2 it costs 0.07 eV more in mid-gap, and has no level in the gap.", "An electron that might trap itself beside it wasn't sought.", "Only the nearest neighbours are listed, so longer bonds may be left out.", "An element's sites are numbered in the order in which the structure lists them.", "Every value leaves out spin–orbit coupling, which in r²SCAN+rVV10 narrows the host's gap by 0.16 eV (59%).", "The host was relaxed with its symmetry kept. On a coarser k-mesh that both codes took, VASP's gap with the supercell's PAW files differs from our DFT code's in HSE06 by −0.080 eV (−18.4%), and in DD-RSH-CAM by −0.078 eV (−27.9%). The conduction-band bottom is set by our DFT code's gap, so depths below it from VASP's cells would change by as much against VASP's own.", "DD-RSH-CAM's share of exact exchange comes from the electronic permittivity in r²SCAN, and wasn't made self-consistent. Fitted to the screening in the random-phase approximation on r²SCAN's bands, its inverse range is 1.18 Å⁻¹.", "Spin–orbit coupling closes the host's gap in r²SCAN, or nearly does, and may invert its bands, so that gap's change may understate how far the edges move.", "The search can still miss a lower structure. In 91 settled defects of a random sample, twelve further random starting structures at each charge that they held lowered the least energy at some Fermi level by over 0.1 eV in 11, in r²SCAN's first supercell. The median of those falls was 0.4 eV (17% of the gap), and the largest 1.9 eV. Counting unstable charges too, 27 of 424 states fell by over 0.1 eV. This record's values include no such further random structures.", "To scale any error here, 0.1 eV is 23% of this crystal's gap in HSE06. The tests and other runs of ours that the methods' notes cite mostly used earlier builds of the programs."], "on r²SCAN+rVV10": ["Aligned by the mean electrostatic potential, HSE06's valence-band top lies 0.16 eV below r²SCAN+rVV10's, and its conduction-band bottom 0.02 eV above r²SCAN+rVV10's, whose gap is 0.26 eV with the supercell's settings. Unless it is said below, a deep level stays put while those edges move, so its depth changes by that edge's shift.", "With r²SCAN+rVV10, VASP also relaxed the states that are stable or nearly so in a larger supercell, of 95 atoms whose images lie 14.9 Å apart, and corrected them likewise. That changed their energies by −0.03 eV at 0. In that cell they and the perfect crystal were last relaxed with four k-points in place of one, which by itself changed their energies by up to 0.03 eV. The results include those changes, while the structures are the first cell's. Any other charge takes the change of the nearest one that was repeated. Counting from the valence-band top, the first cell alone gave no level in the gap.", "The defect is neutral at every Fermi level, with no level in the gap.", "At a charge of 0, it has 6 Sb at 3.06 to 3.10 Å, where Te had 6 Sb at 3.17 Å.", "The chemical potentials rest on energies at 0 K in r²SCAN+rVV10, by our DFT code, of the elements, the host and any competing phases, each relaxed within its symmetry and searched for lower magnetic states in small cells. Those phases were picked from lists of known and predicted crystals by earlier calculations and learned potentials' estimates, so one may have been missed. Unmeasured cells that seem to be only the host with a little of the guest weren't counted.", "The formation energy depends only on the difference between the two chemical potentials, and other pairs may give the same."], "on HSE06": ["Our DFT code then relaxed the perfect cell and one of the defect's structures in HSE06, on the same lattice but without dispersion forces. The perfect cell's atoms moved by up to 0.03 Å, which gained 0.04 eV, and the defect's structures were given the same moves beforehand. The valence-band top and the gap of 0.47 eV are HSE06's by our DFT code for the crystal's own cell, whose atoms were relaxed likewise, but on a k-mesh and with its symmetry kept. That widened the gap by 0.04 eV.", "At each structure's end our DFT code searched for a lower electronic state, with the net spin free. The atoms were held in that search, so it can miss a state that is lower only once they have moved. For the states that count it found none more than 0.03 eV lower.", "With r²SCAN+rVV10, VASP also relaxed the states that are stable or nearly so in a larger supercell, of 95 atoms whose images lie 14.9 Å apart, and corrected them likewise. That changed their energies by −0.03 eV at 0. In that cell they and the perfect crystal were last relaxed with four k-points in place of one, which by itself changed their energies by up to 0.03 eV. HSE06 wasn't run in that cell, and its energies at those charges are given the same changes. Any other charge takes the change of the nearest one that was repeated.", "The defect is neutral at every Fermi level, with no level found in the gap. No positive state was found to be stable in the gap. No negative state was found to be stable in the gap.", "Counting from the valence-band top, the study from r²SCAN+rVV10's energies, in HSE06's gap of 0.43 eV on r²SCAN's structure, has no level in the gap.", "At a charge of 0, it has 6 Sb at 3.05 to 3.10 Å, where Te had 6 Sb at 3.16 Å.", "The defect's own relaxation in HSE06 gained 0.00 eV at 0."], "on DD-RSH-CAM": ["Our DFT code then relaxed the perfect cell and one of the defect's structures in DD-RSH-CAM, on the same lattice but without dispersion forces. The perfect cell's atoms moved by up to 0.01 Å, which gained 0.00 eV, and the defect's structures were given the same moves beforehand. The valence-band top and the gap of 0.28 eV are DD-RSH-CAM's by our DFT code for the crystal's own cell, whose atoms were relaxed likewise, but on a k-mesh and with its symmetry kept. That hardly changed the gap. DD-RSH-CAM's share of exact exchange falls from 100% at short range to 3% at long range, which is the inverse of the crystal's electronic permittivity, and is half way between at 0.4 Å.", "At each structure's end our DFT code searched for a lower electronic state, with the net spin free. The atoms were held in that search, so it can miss a state that is lower only once they have moved. For the states that count it found none more than 0.03 eV lower.", "With r²SCAN+rVV10, VASP also relaxed the states that are stable or nearly so in a larger supercell, of 95 atoms whose images lie 14.9 Å apart, and corrected them likewise. That changed their energies by −0.03 eV at 0. In that cell they and the perfect crystal were last relaxed with four k-points in place of one, which by itself changed their energies by up to 0.03 eV. DD-RSH-CAM wasn't run in that cell, and its energies at those charges are given the same changes. Any other charge takes the change of the nearest one that was repeated.", "The defect is neutral at every Fermi level, with no level found in the gap. No positive state was found to be stable in the gap. No negative state was found to be stable in the gap.", "Counting from the valence-band top, the study from r²SCAN+rVV10's energies, in HSE06's gap of 0.4 eV, has no level in the gap.", "At a charge of 0, it has 6 Sb at 3.06 to 3.11 Å, where Te had 6 Sb at 3.17 Å.", "The defect's own relaxation in DD-RSH-CAM gained 0.00 eV at 0."]}, "run_times": ["HSE06 single point, with a search for lower states, in our DFT code (50 atoms): 193 s on 8 vCPUs (AMD EPYC).", "HSE06 relaxation, with a search for lower states, in our DFT code, 2 runs (50 atoms): 161 to 232 s each on 8 vCPUs (AMD EPYC).", "HSE06 band edges of the host in our DFT code (5 atoms): 8 s on 16 vCPUs (AMD EPYC).", "HSE06 relaxation of the host's own cell in our DFT code (5 atoms): 22 s on 8 vCPUs (Intel Xeon).", "HSE06 band edges of the host in our DFT code (5 atoms): 18 s on 8 vCPUs (Intel Xeon).", "DD-RSH-CAM single point, with a search for lower states, in our DFT code (50 atoms): 222 s on 8 vCPUs (AMD EPYC).", "DD-RSH-CAM relaxation, with a search for lower states, in our DFT code, 2 runs (50 atoms): 157 to 439 s each on 8 vCPUs (AMD EPYC, Intel Xeon).", "DD-RSH-CAM band edges of the host in our DFT code (5 atoms): 7 s on 16 vCPUs (AMD EPYC).", "DD-RSH-CAM relaxation of the host's own cell in our DFT code (5 atoms): 43 s on 8 vCPUs (Intel Xeon).", "DD-RSH-CAM band edges of the host in our DFT code (5 atoms): 16 s on 8 vCPUs (AMD EPYC).", "HSE06 single point of a reference in our DFT code, 2 runs (3 atoms): 17 to 22 s each on 8 vCPUs (AMD EPYC).", "r²SCAN+rVV10 single point, with a search for lower states, in our DFT code, 2 runs (50 atoms): 69 to 116 s each on 8 vCPUs (AMD EPYC, Intel Xeon).", "r²SCAN+rVV10 single point of a reference in our DFT code, 2 runs (3 atoms): 3 to 18 s each on 8 vCPUs (AMD EPYC, Intel Xeon)."]}